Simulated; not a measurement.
{"formula": "HfTi3Ru2", "space_group": "P4/mmm", "property": "relaxed structure and formation energy", "method": {"name": "r²SCAN", "program": "dft", "known_error": "On alloys and other crystals with few anions or none in our tests, it missed measured formation enthalpies by 0.05 eV per atom and volumes by 1.5% on average. Its competing phases and elements may have used any of our builds. Put on one zero, their energies agreed within 0.13 meV per atom in nine of ten, but about one magnetic run in fifty ended in another state."}, "notes": ["A learned potential took the relaxation's first steps, and DFT finished it. No distortion of lower symmetry was looked for, except any that an order of spins or orbitals brings, so the crystal may be unstable against one.", "The values with spin–orbit coupling rest on a further run, with no atom moved. All the others leave it out.", "The hull is built from a list of measured and predicted phases of these elements, in the same method. Most of those were relaxed by a learned potential and then loosely by DFT, which in a few left the potential's cell as it was.", "In our tests the cohesive energies of 22 transition metals missed by 0.4 eV per atom on average, and a compound carries its elements' errors in proportion.", "The states at the Fermi level are averaged over about 0.1 eV.", "A label such as Ti1 counts that element's sites, in the structure's order.", "The formation energy is relative to hcp Hf, ω-Ti (lower in r²SCAN than its usual form) and hcp Ru.", "Our list of phases has no other structure of this formula, so none was compared."], "values": {"formation_energy_eV_per_atom": -0.529, "energy_above_hull_meV_per_atom": 49, "cohesive_energy_eV_per_atom": 6.03, "band_gap_eV": 0.0, "states_at_fermi_level_per_eV_per_atom": 0.65, "unenhanced_sommerfeld_coefficient_mJ_per_K2_per_mol_of_atoms": 1.54, "density_g_per_cm3": 9.05, "volume_Å3_per_atom": 16.03, "magnetic_order": "none", "formation_energy_with_spin_orbit_eV_per_atom": -0.532, "band_gap_with_spin_orbit_eV": 0.0, "states_at_fermi_level_with_spin_orbit_per_eV_per_atom": 0.67, "dimensions_of_bonding": 3, "is_polar": false, "nearest_neighbours_Å": {"Ti–Ru": 2.65, "Hf–Ti": 2.97}, "neighbours": {"Hf": "8 Ti at 2.97 Å, 4 Hf at 3.09 Å and 2 Ru at 3.51 Å", "Ti1": "8 Ru at 2.67 Å and 6 Ti (2 at 3.03 and 4 at 3.09 Å)", "Ti2": "4 Ru at 2.65 Å, 4 Hf at 2.97 Å and 5 Ti (1 at 3.03 and 4 at 3.09 Å)", "Ru": "8 Ti (4 at 2.65 and 4 at 2.67 Å), 5 Ru (1 at 3.07 and 4 at 3.09 Å) and 1 Hf at 3.51 Å"}, "lowest_mixture_of_other_formulas": [{"formula": "Ti3Ru2", "space_group": "I4/mmm", "share_of_atoms": 0.595, "formation_energy_eV_per_atom": -0.688, "structure_is_from": "our own calculations"}, {"formula": "HfTi2", "space_group": "P6/mmm", "share_of_atoms": 0.214, "formation_energy_eV_per_atom": -0.017, "structure_is_from": "OQMD"}, {"formula": "HfRu", "space_group": "Pm-3m", "share_of_atoms": 0.191, "formation_energy_eV_per_atom": -0.864, "structure_is_from": "the Materials Project"}], "energy_above_that_mixture_meV_per_atom": 49}, "structure": {"cell": {"a": 3.089, "c": 10.08}, "sites": [["Hf", "1a", 0, 0, 0], ["Ti", "1d", 0.5, 0.5, 0.5], ["Ti", "2h", 0.5, 0.5, 0.1996], ["Ru", "2g", 0, 0, 0.3479]], "relaxed_in": "r²SCAN", "before_relaxation": {"source": "a calculated one from the Alexandria database", "space_group": "P4/mmm", "cell": {"a": 3.098, "c": 10.121}, "sites": [["Hf", "1a", 0, 0, 0], ["Ti", "1d", 0.5, 0.5, 0.5], ["Ti", "2h", 0.5, 0.5, 0.1984], ["Ru", "2g", 0, 0, 0.3474]]}}, "notes_on_the_results": {"notes": ["No lower state came from starting with parallel or opposed spins."]}, "run_times": {"relaxation_and_ground_state": ["The learned potential PET-MAD, first guess at the structure, which DFT may not use (6 atoms): 10 s on 4 vCPUs (Intel Xeon).", "r²SCAN single point, 12 runs: from 11 s (6 atoms, 324 k-points, light settings) to 54 s (12 atoms, 200 k-points, spin-polarised, light settings) on 4 vCPUs (Intel Xeon), summing to 5.4 min.", "r²SCAN relaxation (6 atoms, 392 k-points, 5 steps): 23 s on 4 vCPUs (Intel Xeon).", "r²SCAN single point with band energies (6 atoms, 486 k-points, bands at 234 k-points): 31 s on 4 vCPUs (Intel Xeon).", "r²SCAN single point with density of states (6 atoms, 200 k-points, 1,600-point k-mesh for the density of states): 20 s on 4 vCPUs (Intel Xeon).", "r²SCAN+SOC single point with density of states (6 atoms, 200 k-points, 1,600-point k-mesh for the density of states): 33 s on 16 vCPUs (Intel Xeon).", "Together these used 36 vCPU-minutes."]}}